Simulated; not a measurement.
{"formula": "Si", "crystal": "Si", "space_group": "Fd-3m", "property": "how much a point defect lowers the lattice thermal conductivity", "of": {"defect": "K between the atoms", "charge": 1, "unpaired_electrons": 0, "masses_amu": {"K": 39.1}, "1e20_per_cm3_as_percent_of_the_atoms": 0.2}, "series": ["Defects between the atoms in Si, at a charge of +1, as scatterers of heat", "K between the atoms in Si, at each charge, as a scatterer of heat", "K between the atoms in different crystals, at a charge of +1, as a scatterer of heat"], "method": {"programs": "VASP 6.6.1 for the forces, phono3py 4.13 for three-phonon scattering and the Boltzmann equation, FourPhonon 1.3 for four-phonon scattering, and our own scripts for the sum over the three lowest branches, isotope scattering (by Tamura's formula), relaxations, force constants and T-matrix", "steps": ["The defect's spin and starting structure were taken from a separate search of ours in VASP, among several structures.", "It was relaxed in r²SCAN in supercells of 64 and 216 sites, and from r²SCAN's structure in HSE06 and in PBEsol in 64, each at that method's own lattice constants, in a uniform background charge. Since one k-point can distort a defect in the small supercell, r²SCAN relaxed it there with 4 symmetric ones, and the force that one alone then leaves was taken out of the other two methods' relaxations. Its distances and stretching constants are given for the large supercell in r²SCAN, and for the small one in the other two.", "In each of those, force constants were calculated for the guest and its first neighbours, and for any far-moved or spin-bearing atoms and their neighbours, by moves of ±0.02 Å, with symmetry used for equivalent atoms. HSE06 and PBEsol take the change from the small supercell to the large one from r²SCAN. Further out, to about 11 Å, the change in the force constants comes from the defect's strain and the pure crystal's third-order constants.", "Each phonon's rate of scattering is the T-matrix's, which holds to all orders for one defect in an endless crystal (after Mingo and others, 2010). It's averaged over the defect's orientations, multiplied by the concentration, and added to the phonon's other rates. A rate that is given for a frequency is a weighted mean over the phonons within about 12% of it, each scaled to it as the fourth power (or within about 20% and as the square, for the pure crystal's). So near a sharp resonance it can be far from the rate at that very frequency. Mass and bonds interfere, so their separate parts don't add up to the whole. A resonance here is a frequency at which one scattering channel's phase shift rises through an odd multiple of π/2, where that channel scatters as strongly as it can. It may be sharp or very broad, and is counted only if the shift goes on by at least 0.1π before it falls back. The shifts are found with the crystal's spectrum smoothed over about 0.2% of its highest frequency, so a resonance that needs a sharper feature of that spectrum, such as a flat band's edge, isn't counted. In 200 tests on coarser grids of frequencies and wavevectors, 96% gave the same result within 3%. In the others the lowest resonance moved by up to 60%, or was found on only one grid.", "The pure crystal was relaxed in each method, at 0 K and with no thermal expansion. HSE06's was relaxed in r²SCAN with the hybrid's change in the forces and stress added, as found in a supercell of 64 atoms.", "Its harmonic force constants come from moving each atom by ±0.02 Å, in r²SCAN in a supercell of 216 atoms. HSE06's and PBEsol's are those, plus the method's own difference from r²SCAN in 64 atoms. Each supercell has one k-point, away from Γ, and a cutoff of 420 eV.", "Its third- and fourth-order constants were fitted to the forces in small, randomly shaken supercells, in r²SCAN and in PBEsol. HSE06 has no fit of its own. It takes r²SCAN's, with the third order multiplied by 1.02, the ratio of the two methods' cubic forces in one shaken supercell.", "The conductivity is the lattice's alone, with three-phonon, four-phonon and natural isotope scattering, and is a mean over directions unless one is named. Relaxation times were summed over a mesh of 29,791 wavevectors, except in the three lowest branches, which our own script summed over 6,000 distinct ones that crowd towards Γ. There the three- and four-phonon rates are interpolated, with the three-phonon ones near Γ calculated on meshes two and four times as fine. For longer waves than were calculated, both are taken to fall as the square of the frequency. What the full solution of the Boltzmann equation adds to the relaxation times' result was taken from a mesh of 9,261 wavevectors, and the tunnelling between branches was added."], "known_error": "This method missed our pass mark against measurements at 300 K. For 11 impurities that give few free carriers, r²SCAN's added thermal resistivity is typically off by a factor of 1.6, either way, where the mark was 1.5. The worst three are off by 2.5 to 3, and the conductivity itself typically by 22%. Of 21 pairs of their samples that differ clearly, 15 are in the right order. A twelfth impurity gave no result. No interstitial is in that check. It's much worse for dopants that give free carriers. For five in Si, 3C-SiC and GaN, the measured added resistivity is typically four times r²SCAN's, and can be far more, probably because the carriers' own scattering is left out. So these values aren't those of a crystal with that many free carriers. The change in the force constants is cut off beyond the nearest atoms, in every method alike. Against r²SCAN's own forces for a frozen sound wave, on ten dopants, that put the bonds' part of the scattering off by about 10% in the middle of the acoustic band, and by a typical factor of 1.5 (2.7 at worst) at the lowest frequencies tested, either way. Against published calculations of 12 defects, r²SCAN's added resistivity is within 40% for nine. For three shallow dopants it's about two to four times smaller than theirs, which we haven't explained."}, "results": {"r²SCAN": {"mean_conductivity_at_300_K_without_free_carriers_W_per_m_K": {"pure": 159, "1e17 per cm³": 159, "1e18 per cm³": 156, "1e19 per cm³": 138, "1e20 per cm³": 82.7, "1e21 per cm³": 32.4}, "defects_per_cm3_that_lower_it_by": {"a tenth": 7.2e+18, "half": 1.1e+20}, "with_1e20_defects_per_cm3": {"fall_at_300_K_percent": 48, "added_thermal_resistivity_at_300_K_m_K_per_kW": 5.8, "conductivity_at_300_K_with_part_of_the_scattering_W_per_m_K": {"the change of the bonds alone, as if the guest had no mass": 99.2}, "other_conductivities_W_per_m_K": {"at 200 K": {"pure": 285, "with_defects": 126}, "at 400 K": {"pure": 110, "with_defects": 63.7}, "at 600 K": {"pure": 67.1, "with_defects": 44.3}, "with boundaries that limit free paths to 20 nm, at 300 K": {"pure": 17.9, "with_defects": 11.8}, "with boundaries that limit free paths to 100 nm, at 300 K": {"pure": 46.2, "with_defects": 22.2}, "with boundaries that limit free paths to 1000 nm, at 300 K": {"pure": 95.0, "with_defects": 40.0}}, "below_which_half_of_the_heat_is_carried_by_relaxation_times_at_300_K": {"frequency_THz": {"pure": 3.1}, "free_path_nm": {"pure": 370}}, "mean_scattering_rates_of_phonons_at_300_K_per_ns": {"1 THz": {"by_the_defects": 0.11, "by_their_bonds_alone": 0.053, "in_the_pure_crystal": 0.95}, "1.5 THz": {"by_the_defects": 0.64, "by_their_bonds_alone": 0.27, "in_the_pure_crystal": 2.5}, "2 THz": {"by_the_defects": 2.5, "by_their_bonds_alone": 0.9, "in_the_pure_crystal": 5.5}, "3 THz": {"by_the_defects": 29, "by_their_bonds_alone": 6.6, "in_the_pure_crystal": 14}, "4 THz": {"by_the_defects": 110, "by_their_bonds_alone": 68, "in_the_pure_crystal": 41}, "6 THz": {"by_the_defects": 200, "by_their_bonds_alone": 190, "in_the_pure_crystal": 53}}}, "lowest_resonance": {"frequency_THz": 7.2}, "the_guest's_neighbours": [{"to": "4 Si", "distance_Å": 2.58, "stretching_constant_eV_per_Å2": 6.3}, {"to": "6 Si", "distance_Å": 2.84, "stretching_constant_eV_per_Å2": 3.5}], "principal_stiffnesses_against_moving_that_atom_alone_eV_per_Å2": {"K": [13.3, 13.3, 13.3]}}, "HSE06": {"mean_conductivity_at_300_K_without_free_carriers_W_per_m_K": {"pure": 167, "1e17 per cm³": 167, "1e18 per cm³": 165, "1e19 per cm³": 147, "1e20 per cm³": 88.8, "1e21 per cm³": 35.1}, "defects_per_cm3_that_lower_it_by": {"a tenth": 7.6e+18, "half": 1.2e+20}, "with_1e20_defects_per_cm3": {"fall_at_300_K_percent": 47, "added_thermal_resistivity_at_300_K_m_K_per_kW": 5.3, "conductivity_at_300_K_with_part_of_the_scattering_W_per_m_K": {"the change of the bonds alone, as if the guest had no mass": 107}, "other_conductivities_W_per_m_K": {"at 200 K": {"pure": 302, "with_defects": 136}, "at 400 K": {"pure": 116, "with_defects": 68.3}, "at 600 K": {"pure": 70.9, "with_defects": 47.5}, "with boundaries that limit free paths to 20 nm, at 300 K": {"pure": 18.1, "with_defects": 12.1}, "with boundaries that limit free paths to 100 nm, at 300 K": {"pure": 46.6, "with_defects": 22.8}, "with boundaries that limit free paths to 1000 nm, at 300 K": {"pure": 97.0, "with_defects": 41.6}}, "below_which_half_of_the_heat_is_carried_by_relaxation_times_at_300_K": {"frequency_THz": {"pure": 3.0}, "free_path_nm": {"pure": 440}}, "mean_scattering_rates_of_phonons_at_300_K_per_ns": {"1 THz": {"by_the_defects": 0.1, "by_their_bonds_alone": 0.044, "in_the_pure_crystal": 0.88}, "1.5 THz": {"by_the_defects": 0.58, "by_their_bonds_alone": 0.23, "in_the_pure_crystal": 2.3}, "2 THz": {"by_the_defects": 2.3, "by_their_bonds_alone": 0.77, "in_the_pure_crystal": 5.0}, "3 THz": {"by_the_defects": 26, "by_their_bonds_alone": 5.9, "in_the_pure_crystal": 13}, "4 THz": {"by_the_defects": 100, "by_their_bonds_alone": 67, "in_the_pure_crystal": 39}, "6 THz": {"by_the_defects": 200, "by_their_bonds_alone": 190, "in_the_pure_crystal": 56}}}, "lowest_resonance": {"frequency_THz": 7.0}, "the_guest's_neighbours": [{"to": "4 Si", "distance_Å": 2.56, "stretching_constant_eV_per_Å2": 6.6}, {"to": "6 Si", "distance_Å": 2.82, "stretching_constant_eV_per_Å2": 3.6}], "principal_stiffnesses_against_moving_that_atom_alone_eV_per_Å2": {"K": [13.5, 13.5, 13.5]}}, "PBEsol": {"mean_conductivity_at_300_K_without_free_carriers_W_per_m_K": {"pure": 127, "1e17 per cm³": 127, "1e18 per cm³": 126, "1e19 per cm³": 114, "1e20 per cm³": 72.6, "1e21 per cm³": 29.6}, "defects_per_cm3_that_lower_it_by": {"a tenth": 9.5e+18, "half": 1.5e+20}, "with_1e20_defects_per_cm3": {"fall_at_300_K_percent": 43, "added_thermal_resistivity_at_300_K_m_K_per_kW": 5.9, "conductivity_at_300_K_with_part_of_the_scattering_W_per_m_K": {"the change of the bonds alone, as if the guest had no mass": 87.0}, "other_conductivities_W_per_m_K": {"at 200 K": {"pure": 231, "with_defects": 111}, "at 400 K": {"pure": 87.3, "with_defects": 55.2}, "at 600 K": {"pure": 52.9, "with_defects": 37.9}, "with boundaries that limit free paths to 20 nm, at 300 K": {"pure": 15.3, "with_defects": 10.5}, "with boundaries that limit free paths to 100 nm, at 300 K": {"pure": 36.2, "with_defects": 19.2}, "with boundaries that limit free paths to 1000 nm, at 300 K": {"pure": 73.1, "with_defects": 34.9}}, "below_which_half_of_the_heat_is_carried_by_relaxation_times_at_300_K": {"frequency_THz": {"pure": 2.6}, "free_path_nm": {"pure": 540}}, "mean_scattering_rates_of_phonons_at_300_K_per_ns": {"1 THz": {"by_the_defects": 0.13, "by_their_bonds_alone": 0.06, "in_the_pure_crystal": 1.1}, "1.5 THz": {"by_the_defects": 0.8, "by_their_bonds_alone": 0.32, "in_the_pure_crystal": 2.8}, "2 THz": {"by_the_defects": 3.3, "by_their_bonds_alone": 1.1, "in_the_pure_crystal": 6.3}, "3 THz": {"by_the_defects": 56, "by_their_bonds_alone": 23, "in_the_pure_crystal": 21}, "4 THz": {"by_the_defects": 110, "by_their_bonds_alone": 85, "in_the_pure_crystal": 66}, "6 THz": {"by_the_defects": 190, "by_their_bonds_alone": 190, "in_the_pure_crystal": 84}}}, "lowest_resonance": {"frequency_THz": 4.3}, "the_guest's_neighbours": [{"to": "4 Si", "distance_Å": 2.57, "stretching_constant_eV_per_Å2": 6.2}, {"to": "6 Si", "distance_Å": 2.82, "stretching_constant_eV_per_Å2": 3.3}], "principal_stiffnesses_against_moving_that_atom_alone_eV_per_Å2": {"K": [12.7, 12.7, 12.7]}}}, "agreement": "At 300 K, 1e20 of these defects per cm³ lower the mean conductivity by 48% in r²SCAN, 47% in HSE06 and 43% in PBEsol. So the methods agree closely on the added resistivity, whose largest value is 1.12 times the smallest. The lowest resonance is at 7.2 THz in r²SCAN, 7.0 THz in HSE06 and 4.3 THz in PBEsol.", "structure": {"host": {"cell_in_Å": {"r²SCAN": {"a": 5.44}, "HSE06": {"a": 5.432}, "PBEsol": {"a": 5.436}}, "sites_in_r²SCAN": [["Si", "8a", 0.125, 0.125, 0.125]], "origin_choice": 2, "starting_structure": "a measured one from the Crystallography Open Database"}, "the_guest's_place_in_r²SCAN_as_fractions_of_the_cell": [0.875, 0.375, 0.875], "nearby_atoms_in_r²SCAN_in_Å_from_the_guest_with_x_along_a_and_y_in_the_plane_of_a_and_b": [["K", 0.0, 0.0, 0.0], ["Si", 1.49, -1.49, 1.49], ["Si", 1.49, 1.49, -1.49], ["Si", -1.49, -1.49, -1.49], ["Si", -1.49, 1.49, 1.49], ["Si", 0.0, 0.0, 2.83], ["Si", 0.0, 2.83, 0.0], ["Si", -2.83, 0.0, 0.0], ["Si", 2.84, 0.0, 0.0], ["Si", 0.0, -2.84, 0.0], ["Si", 0.0, 0.0, -2.84]]}, "notes": {"on all the methods": ["These values are for this defect alone, spread at random, with no clusters or precipitates. The higher concentrations may be far more than the crystal can dissolve.", "A charged defect comes with free carriers or with other defects that balance its charge, and their own scattering is left out, as is any heat that carriers conduct. For a shallow dopant, the free carriers can scatter more than the dopant does.", "Spin–orbit coupling is left out.", "In r²SCAN, the added resistivity at 1e20 per cm³ changes by 2.2% without the finest mesh of wavevectors, by relaxation times.", "The pure crystal's own force constants and scattering rates were calculated once beforehand, in 83 core-hours, which the runs below leave out.", "VASP prints its BRMIX warning once in a charged cell's first, rough run, since that starts from neutral atoms' density. That one is harmless."]}, "run_times": ["r²SCAN relaxation in VASP, 2 runs (65 to 217 atoms): 206 to 868 s each on 32 vCPUs (Intel Xeon).", "r²SCAN relaxation in VASP (65 atoms): 59 s on 16 vCPUs (AMD EPYC).", "r²SCAN force constants in VASP (65 atoms): 480 s on 16 vCPUs (AMD EPYC).", "the change in the force constants, and the supercell's stability, 4 runs: 1 to 2 s each on 4 vCPUs (AMD EPYC).", "r²SCAN force constants in VASP, 3 runs (217 atoms): 888 to 1,481 s each on 32 vCPUs (AMD EPYC).", "the T-matrix, and the Boltzmann equation in phono3py, 3 runs: 259 to 458 s each on 16 vCPUs (AMD EPYC, Intel Xeon).", "the scattering's phase shifts, for any resonances, 3 runs: 75 to 82 s each on 16 vCPUs (Intel Xeon).", "HSE06 relaxation in VASP (65 atoms): 178 s on 16 vCPUs (Intel Xeon).", "HSE06 force constants in VASP (65 atoms): 1,367 s on 16 vCPUs (AMD EPYC).", "PBEsol relaxation in VASP (65 atoms): 56 s on 16 vCPUs (AMD EPYC).", "PBEsol force constants in VASP (65 atoms): 200 s on 16 vCPUs (AMD EPYC)."]}